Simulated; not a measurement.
{"material": "amorphous SiO₂/largely crystalline HfO₂ with an oxide layer of 50% Lu and 50% Nb", "family": "dipole layers between amorphous silica and largely crystalline hafnia", "design": {"dopant": "Nb", "codopant": "Lu", "share": 50}, "added_cations_1e14_per_cm2": {"Lu": 3.63, "Nb": 3.63}, "method": "Learned potentials made this structure. NEP89 quenched the two films, and PET-MAD relaxed them, and then, with every mass set to 25 u, melted the middle of the stack at 5000 K, held it at 3200 K for 4.5 ps, cooled it to 1400 K in 9 ps and then to 100 K, and relaxed it. r²SCAN at 500 eV (PAW, Γ point, dipole correction) then relaxed it for up to 12 steps, towards 0.12 eV/Å. Atoms tagged 0 stayed where the potentials put them, and those tagged 2 moved as one body. The undoped stacks' and crystalline oxides' values were calculated beforehand in the DFT code, with the same PAW files. A threshold shift is the vacuum step of a blank, which is the same stack with a layer of HfO₂, less this stack's.", "check_against_measurements": "This method missed its check: for six elements, differences between mean shifts were 0.32 V off, where 0.25 was allowed and predicting no change gives 0.44. That supports a large change's direction, and not its size. The other quantities are unchecked. No measured shift was compared for Lu. No measured shift was compared for Nb.", "limits": "There is no silicon channel, gate metal or fixed charge, and the layer was put at the interface by hand. The potentials have no explicit long-range electrostatics. PET-MAD's energies favour large dipoles more than r²SCAN's do, so it probably exaggerates differences between layers. The slab's free faces can set its gap. The melt's height is fixed by an assumed volume for each oxide, which the added thickness mostly repeats.", "note": "This is one small glass. Its step scatters from glass to glass by 0.6 to 1.2 V, depending on the layer, so only the mean of many is a prediction. A state's shares are as the DFT code divides it among the atoms, and another division would give other shares.", "zero_of_the_shifts": "The blank only adds HfO₂ to HfO₂, which should shift nothing, yet its vacuum step lies 0.26 ± 0.05 V from that of the stack with no layer, for an unknown cause. So the zero of these shifts is unsure by about that much, and those from the blank were mostly more negative than the measured ones.", "threshold_shift_of_all_cells_V": {"mean": 0.104, "standard_error": 0.074, "cells": 128, "mean_from_the_stack_with_no_layer": 0.369}, "r2SCAN": {"vacuum_step_hafnia_less_silica_eV": -2.255, "slab_gap_eV": 2.868, "highest_filled_state_shares": {"O": 0.88, "Si": 0.03, "Hf": 0.0, "Lu": 0.09, "Nb": 0.0}, "lowest_empty_state_shares": {"O": 0.31, "Si": 0.0, "Hf": 0.05, "Lu": 0.0, "Nb": 0.64}, "threshold_shift_V": 1.11, "largest_force_left_eV_per_angstrom": 0.075, "dopants": {"Lu": {"effective_coordination_number": 4.99, "oxygen_bond_angstrom": 2.175, "share_of_its_oxygens_on_Si": 0.47, "share_of_its_oxygens_on_Hf": 0.37}, "Nb": {"effective_coordination_number": 5.03, "oxygen_bond_angstrom": 1.944, "share_of_its_oxygens_on_Si": 0.24, "share_of_its_oxygens_on_Hf": 0.62}}, "Si_O_Si_bridges": 43, "oxygens_on_one_Si": 10, "O_O_bonds": 0}, "structure_from_the_learned_potentials": {"cell_angstrom": [10.5, 10.5, 29.0], "elements": "O O O O O O O O O Si O O Si Si O Si Si Si O O O O O O O Si O O O O O Si O O O O O O O O O O Si Si Si O Si O O O Si O O O Si Si O O Si Si Si O Si O Si Si O O Si O Si Si O Hf O O Hf Hf Hf O O Hf Hf O O O O Hf O O O O Hf Hf Hf Hf Hf O O O O Hf Hf O O O Hf O Hf O O O Hf Hf O O Hf O O Hf O Hf O O O Hf Hf O O O O O O Hf O O O O O O O O O O Lu O O Nb O O O O O O Lu O O O Lu O O O O Lu Nb Nb O Nb", "tags": "011011101101010001010010001001110010000111001101111111010001000001001111211122121221111211221111112221122222122211212222221212211111221222121111111111111111111111111111", "positions_angstrom": [[2.528, 2.356, 7.612], [3.692, 10.255, 11.914], [9.34, 0.474, 10.29], [9.384, 2.866, 5.339], [1.877, 8.685, 18.724], [0.602, 2.558, 12.58], [8.986, 8.346, 14.526], [5.701, 1.542, 7.997], [4.553, 1.692, 10.223], [2.314, 8.473, 9.496], [9.777, 0.232, 5.608], [2.34, 7.639, 10.838], [1.121, 2.605, 8.386], [8.515, 1.766, 10.752], [4.651, 5.591, 5.069], [5.046, 5.304, 8.223], [5.757, 1.38, 6.384], [9.943, 9.611, 9.582], [10.267, 6.33, 7.424], [7.556, 4.377, 16.39], [6.161, 8.542, 7.726], [0.676, 4.146, 8.229], [4.787, 7.894, 12.492], [8.3, 8.687, 6.057], [2.06, 7.514, 8.21], [2.782, 2.344, 5.993], [4.384, 9.71, 14.382], [6.246, 7.569, 5.284], [6.214, 5.723, 7.191], [9.234, 8.303, 10.208], [1.074, 9.573, 9.605], [9.592, 3.034, 12.502], [2.756, 3.814, 5.305], [6.211, 10.37, 5.91], [7.132, 2.044, 10.043], [10.495, 1.789, 7.544], [9.468, 9.701, 8.063], [2.093, 6.323, 5.9], [4.251, 1.66, 5.771], [3.797, 9.074, 9.081], [1.382, 2.352, 9.978], [6.043, 8.789, 10.35], [6.706, 8.83, 6.23], [8.045, 3.649, 5.925], [3.687, 9.066, 13.009], [8.525, 1.692, 12.472], [3.29, 5.213, 5.888], [7.356, 6.88, 11.425], [9.281, 3.226, 10.89], [4.905, 6.654, 9.136], [4.258, 1.286, 11.766], [5.483, 3.985, 9.1], [7.038, 9.044, 12.954], [9.958, 6.48, 11.903], [1.117, 7.121, 6.938], [7.35, 8.52, 14.514], [1.428, 1.684, 5.344], [7.371, 4.934, 5.097], [9.78, 4.975, 8.19], [1.769, 2.987, 11.474], [6.162, 5.963, 5.586], [6.855, 2.518, 5.949], [9.676, 9.382, 6.492], [8.59, 4.231, 7.365], [10.389, 1.69, 5.912], [5.215, 8.272, 9.034], [3.717, 4.89, 7.418], [0.492, 8.458, 6.247], [6.292, 8.09, 11.79], [9.076, 5.653, 9.542], [5.693, 2.384, 9.35], [8.904, 6.781, 10.751], [3.582, 8.961, 23.931], [3.655, 4.199, 18.443], [0.084, 2.745, 20.041], [7.184, 2.618, 19.804], [1.833, 2.56, 23.501], [1.834, 7.809, 23.498], [8.815, 6.804, 19.872], [7.085, 6.52, 23.867], [3.559, 2.634, 19.922], [3.582, 5.145, 22.4], [5.334, 7.808, 23.499], [8.844, 5.34, 18.55], [9.175, 2.925, 18.002], [8.472, 1.954, 15.483], [7.043, 5.361, 20.269], [0.087, 10.395, 22.4], [7.099, 7.962, 20.159], [6.93, 9.874, 15.412], [0.081, 3.711, 23.924], [5.332, 9.275, 22.111], [1.794, 1.582, 19.661], [5.289, 1.541, 19.661], [5.453, 6.757, 19.846], [7.187, 9.373, 18.655], [7.142, 4.136, 18.421], [3.795, 7.915, 20.001], [0.084, 6.521, 23.867], [3.585, 1.271, 23.873], [1.834, 4.024, 22.109], [10.171, 1.115, 16.356], [3.763, 9.18, 18.309], [8.836, 9.279, 22.107], [1.836, 1.298, 21.919], [8.837, 6.55, 21.913], [8.833, 2.558, 23.494], [0.084, 8.962, 23.925], [8.916, 1.558, 19.728], [7.081, 3.709, 23.92], [5.33, 1.296, 21.913], [7.085, 1.269, 23.864], [0.001, 9.32, 18.605], [1.927, 7.009, 19.932], [5.333, 6.547, 21.915], [5.633, 0.155, 18.028], [5.332, 2.559, 23.494], [8.833, 4.028, 22.106], [8.839, 1.299, 21.911], [0.083, 5.144, 22.399], [1.836, 6.546, 21.915], [7.084, 10.393, 22.398], [0.034, 0.128, 20.257], [3.584, 3.712, 23.926], [8.797, 8.178, 18.278], [7.083, 5.144, 22.399], [3.584, 10.394, 22.404], [0.1, 5.363, 20.291], [0.275, 10.426, 14.916], [3.429, 7.771, 16.763], [3.641, 5.399, 20.15], [3.572, 0.16, 19.923], [1.836, 9.273, 22.107], [8.835, 7.811, 23.495], [7.113, 0.145, 20.222], [3.583, 6.52, 23.87], [0.084, 1.27, 23.87], [5.331, 4.026, 22.104], [0.04, 7.894, 20.113], [7.084, 8.96, 23.924], [1.779, 3.246, 18.299], [5.436, 1.726, 15.37], [5.549, 5.504, 18.225], [5.623, 8.103, 18.086], [1.804, 6.282, 16.357], [1.892, 4.566, 11.51], [0.355, 2.752, 15.724], [0.109, 4.297, 18.644], [10.418, 4.96, 16.667], [0.929, 6.68, 14.441], [5.593, 1.466, 12.618], [9.142, 4.033, 13.698], [1.634, 5.763, 18.41], [3.384, 0.13, 16.88], [1.467, 6.44, 12.236], [3.048, 2.274, 12.147], [3.546, 5.034, 16.556], [0.511, 8.299, 16.547], [5.116, 6.575, 16.413], [2.197, 8.566, 13.465], [6.526, 7.275, 15.025], [8.816, 0.213, 18.11], [0.91, 0.664, 17.965], [7.062, 1.115, 13.966], [0.366, 8.514, 14.736], [9.191, 3.825, 15.625], [5.311, 3.003, 18.194], [4.958, 0.129, 15.92]]}, "structure_after_r2SCAN": {"cell_angstrom": [10.5, 10.5, 29.0], "elements": "O O O O O O O O O Si O O Si Si O Si Si Si O O O O O O O Si O O O O O Si O O O O O O O O O O Si Si Si O Si O O O Si O O O Si Si O O Si Si Si O Si O Si Si O O Si O Si Si O Hf O O Hf Hf Hf O O Hf Hf O O O O Hf O O O O Hf Hf Hf Hf Hf O O O O Hf Hf O O O Hf O Hf O O O Hf Hf O O Hf O O Hf O Hf O O O Hf Hf O O O O O O Hf O O O O O O O O O O Lu O O Nb O O O O O O Lu O O O Lu O O O O Lu Nb Nb O Nb", "tags": "011011101101010001010010001001110010000111001101111111010001000001001111211122121221111211221111112221122222122211212222221212211111221222121111111111111111111111111111", "positions_angstrom": [[2.528, 2.356, 7.612], [3.811, 9.94, 11.857], [9.354, 0.41, 10.245], [9.384, 2.866, 5.339], [2.216, 7.798, 18.538], [0.684, 2.404, 12.502], [9.159, 7.721, 14.443], [5.701, 1.542, 7.997], [4.598, 1.604, 10.251], [2.378, 8.472, 9.47], [9.777, 0.232, 5.608], [2.484, 7.592, 10.776], [1.121, 2.605, 8.386], [8.516, 1.694, 10.68], [4.651, 5.591, 5.069], [5.046, 5.304, 8.223], [5.757, 1.38, 6.384], [10.002, 9.569, 9.559], [10.267, 6.33, 7.424], [7.846, 3.659, 16.318], [6.161, 8.542, 7.726], [0.676, 4.146, 8.229], [4.949, 7.566, 12.368], [8.3, 8.687, 6.057], [2.06, 7.514, 8.21], [2.782, 2.344, 5.993], [4.581, 9.281, 14.275], [6.246, 7.569, 5.284], [6.214, 5.723, 7.191], [9.35, 8.244, 10.216], [1.132, 9.557, 9.608], [9.666, 2.828, 12.428], [2.756, 3.814, 5.305], [6.211, 10.37, 5.91], [7.138, 2.034, 10.011], [10.495, 1.789, 7.544], [9.468, 9.701, 8.063], [2.093, 6.323, 5.9], [4.251, 1.66, 5.771], [3.86, 9.08, 9.067], [1.396, 2.205, 9.937], [6.163, 8.681, 10.343], [6.706, 8.83, 6.23], [8.045, 3.649, 5.925], [3.834, 8.702, 12.904], [8.557, 1.534, 12.386], [3.29, 5.213, 5.888], [7.533, 6.712, 11.384], [9.324, 3.127, 10.853], [4.919, 6.638, 9.153], [4.338, 0.997, 11.741], [5.458, 3.969, 9.111], [7.202, 8.747, 12.953], [10.197, 6.412, 11.862], [1.117, 7.121, 6.938], [7.545, 7.96, 14.431], [1.428, 1.684, 5.344], [7.371, 4.934, 5.097], [9.78, 4.975, 8.19], [1.9, 2.724, 11.427], [6.162, 5.963, 5.586], [6.855, 2.518, 5.949], [9.676, 9.382, 6.492], [8.59, 4.231, 7.365], [10.389, 1.69, 5.912], [5.257, 8.247, 9.038], [3.717, 4.89, 7.418], [0.492, 8.458, 6.247], [6.433, 7.868, 11.716], [9.157, 5.585, 9.571], [5.68, 2.366, 9.353], [9.082, 6.715, 10.754], [3.949, 8.014, 23.726], [3.986, 3.327, 18.223], [0.445, 1.841, 19.844], [7.546, 1.689, 19.628], [2.2, 1.613, 23.296], [2.2, 6.862, 23.294], [9.157, 5.932, 19.681], [7.452, 5.573, 23.663], [3.88, 1.727, 19.714], [3.949, 4.198, 22.196], [5.7, 6.861, 23.295], [9.202, 4.377, 18.489], [9.545, 2.017, 17.791], [8.734, 1.28, 15.244], [7.35, 4.443, 20.084], [0.454, 9.448, 22.195], [7.44, 7.052, 19.955], [7.136, 9.219, 15.435], [0.448, 2.764, 23.72], [5.699, 8.328, 21.907], [2.14, 0.656, 19.444], [5.616, 0.647, 19.512], [5.784, 5.863, 19.654], [7.524, 8.484, 18.445], [7.448, 3.25, 18.3], [4.134, 7.006, 19.803], [0.451, 5.574, 23.662], [3.951, 0.324, 23.669], [2.201, 3.078, 21.904], [10.405, 0.402, 16.216], [4.094, 8.288, 18.125], [9.202, 8.332, 21.903], [2.202, 0.351, 21.714], [9.203, 5.603, 21.708], [9.2, 1.611, 23.289], [0.451, 8.016, 23.72], [9.278, 0.64, 19.537], [7.447, 2.762, 23.716], [5.697, 0.349, 21.708], [7.451, 0.322, 23.66], [0.339, 8.422, 18.354], [2.26, 6.105, 19.738], [5.7, 5.6, 21.711], [5.957, -0.708, 17.916], [5.698, 1.612, 23.29], [9.199, 3.081, 21.901], [9.206, 0.352, 21.707], [0.45, 4.197, 22.194], [2.203, 5.6, 21.711], [7.45, 9.446, 22.194], [0.39, -0.79, 20.054], [3.95, 2.765, 23.722], [9.124, 7.27, 18.071], [7.449, 4.198, 22.194], [3.95, 9.447, 22.2], [0.55, 4.459, 20.096], [0.534, 9.7, 14.795], [3.776, 6.956, 16.542], [3.994, 4.478, 19.962], [3.925, -0.763, 19.816], [2.203, 8.326, 21.902], [9.201, 6.864, 23.291], [7.502, -0.792, 20.041], [3.95, 5.573, 23.666], [0.45, 0.323, 23.666], [5.698, 3.079, 21.9], [0.378, 6.99, 19.89], [7.451, 8.014, 23.72], [2.13, 2.338, 18.08], [5.733, 1.136, 15.366], [5.861, 4.62, 18.038], [5.961, 7.215, 17.893], [2.135, 5.482, 16.131], [2.216, 4.278, 11.397], [0.605, 2.022, 15.544], [0.501, 3.407, 18.456], [10.738, 4.203, 16.554], [1.272, 6.033, 14.244], [5.691, 1.117, 12.579], [9.27, 3.732, 13.705], [2.035, 4.87, 18.198], [3.691, -0.583, 16.908], [1.748, 6.166, 12.049], [3.063, 1.882, 12.174], [3.874, 4.206, 16.349], [0.802, 7.515, 16.376], [5.469, 5.735, 16.208], [2.4, 8.092, 13.39], [6.703, 6.667, 14.767], [9.125, -0.672, 17.899], [1.179, -0.192, 17.759], [7.206, 0.517, 13.79], [0.571, 7.821, 14.576], [9.458, 3.124, 15.51], [5.65, 2.12, 18.054], [5.232, -0.474, 15.873]]}, "run_times": ["melt and quench of 2 cells with the learned potential PET-MAD, 64 runs (168 atoms): 2,389 to 7,216 s each on 4 vCPUs (AMD EPYC, Intel Xeon).", "r²SCAN relaxation, 128 runs (168 atoms): 129 to 948 s each on 16 vCPUs (AMD EPYC, Intel Xeon).", "HSE06 single point, 4 runs (168 atoms): 418 to 875 s each on 16 vCPUs (AMD EPYC, Intel Xeon)."]}